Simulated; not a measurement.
{"formula": "Zn2TeSe", "space_group": "I-42d", "property": "pair of antisites", "of": {"defect": "Te and Zn on each other's sites", "charge": 0}, "method": {"name": "r²SCAN+rVV10 supercell, relaxed in a fixed cell", "program": "dft", "known_error": "It wasn't checked against measurement; in our tests larger cells changed it by up to 0.52 eV, and may change it by more where the two atoms aren't neighbours or leave their sites."}, "notes": ["Two nearby atoms of unlike elements, from among Te and Zn, were exchanged in a supercell of 64 atoms that repeats every 11.7 Å, and all atoms were relaxed in the fixed cell.", "Only the neutral defect was calculated, though in a crystal with a gap a charged one may cost less.", "The values leave out spin–orbit coupling.", "The remaining notes are on the crystal's structure and ground state.", "The gap in r²SCAN+rVV10 is typically 20 to 30% too narrow, by our tests.", "With spin–orbit coupling a gap in r²SCAN+rVV10 is usually too narrow, so it needn't be nearer the real one than the gap without."], "values": {"energy_to_exchange_two_nearby_atoms_eV": 5.46}, "structure": {"cell": {"a": 5.861, "c": 11.712}, "sites": [["Zn", "8d", 0.274, 0.25, 0.125], ["Te", "4a", 0, 0, 0], ["Se", "4b", 0, 0, 0.5]], "relaxed_in": "r²SCAN+rVV10", "starting_structure": "a calculated one from the Alexandria database"}, "ground_state": {"method": "r²SCAN+rVV10", "program": "dft", "energy_above_hull_meV_per_atom": 14, "magnetic_order": "none"}, "notes_on_the_results": {"notes": ["The pair is Te–Zn (2.62 Å), whose exchange takes 5.46 eV.", "The mean distance to the atoms that were nearest to each site goes from 2.62 to 2.55 Å with Zn on Te's site (1 Te and 3 Zn, which end at 2.34 to 2.74 Å) and from 2.54 to 2.79 Å with Te on Zn's site (1 Zn, 1 Te and 2 Se). The distances that shorten by 0.4 Å or more, to under 3.6 Å, are 1 Zn–Zn from 4.25 to 2.58 Å and 1 Zn–Zn from 4.05 to 3.48 Å. One Zn atom moves by 1.2 Å.", "The crystal's gap in r²SCAN+rVV10 is 1.77 eV, and the swap leaves 2.0 electrons in it, about 0.5 eV above the valence band, and 2.0 empty states in it, about 1.4 eV above the valence band.", "A learned potential (PET-OMat) gave DFT its first guess, and found no other low minimum by pushing the atoms around this pair, leaving aside any in which it goes back.", "The remaining notes are on the crystal's structure and ground state.", "An estimate puts this formula's other structure higher. It rests on a stored DFT result in the DFT code's r²SCAN, shifted by a fit to the scale of the DFT code's r²SCAN+rVV10. Only the shift depends on a structure that a learned potential relaxed."]}, "run_times": {"this_property": ["The learned potential PET-OMat, relaxations of a supercell with an antisite pair (64 atoms, 1 defect position): 33 s on 16 vCPUs (AMD EPYC).", "r²SCAN+rVV10 relaxation in a fixed cell, 2 runs (64 atoms, 9 k-points): 83 s (5 steps) and 2.2 min (11 steps) on 16 vCPUs (AMD EPYC).", "r²SCAN+rVV10 single point, 3 runs (64 atoms): from 90 s (16 k-points) to 1.8 min (9 k-points, spin-polarised) on 16 vCPUs (AMD EPYC), summing to 5.0 min.", "r²SCAN+rVV10 single point, 2 runs (8 atoms): 11 s (72 k-points) and 14 s (128 k-points) on 4 vCPUs (AMD EPYC).", "Together these used 2.5 vCPU-hours.", "Its runs, timed or not, include those on the perfect crystal."]}}